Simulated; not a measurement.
{"formula": "Ga7AlO12", "space_group": "P-1", "property": "point defect", "of": {"defect": "Al on Ga's site", "site": ["Ga", "2i", 0.0935, 0.0899, 0.7048]}, "method": {"name": "HSE06 supercell at one k-point, with the atoms held where r²SCAN left them after a search in PBEsol, and corrected for its size", "program": "VASP 6.6.1, with our DFT code for the band gap and the permittivities, and pydefect 0.10.1 for the correction", "known_error": "This sort of defect wasn't checked systematically, but donors' levels deeper than 0.1 eV were 0.3 eV from measured ones on average, and anion vacancies' 0.5 eV."}, "notes": ["An electron that might trap itself beside it wasn't sought.", "The remaining notes are on the crystal's structure and ground state.", "The gap in r²SCAN is typically 20 to 30% too narrow, by our tests."], "caution": "Some of these results are doubtful; see the notes after them.", "structure": {"cell": {"a": 7.48, "b": 7.593, "c": 8.363, "alpha": 72.73, "beta": 75.3, "gamma": 67.4}, "sites": [["Ga", "2i", 0.0273, 0.291, 0.2881], ["Ga", "2i", 0.0935, 0.0899, 0.7048], ["Ga", "2i", 0.1635, 0.6586, 0.0444], ["Ga", "2i", 0.2259, 0.4576, 0.4614], ["Ga", "2i", 0.2768, 0.0415, 0.0368], ["Ga", "2i", 0.3427, 0.8434, 0.4545], ["Ga", "2i", 0.4102, 0.4113, 0.7969], ["Al", "2i", 0.4709, 0.21, 0.2102], ["O", "2i", 0.0376, 0.3103, 0.5267], ["O", "2i", 0.0516, 0.276, 0.0557], ["O", "2i", 0.1235, 0.8831, 0.618], ["O", "2i", 0.1249, 0.8677, 0.1315], ["O", "2i", 0.197, 0.4721, 0.6954], ["O", "2i", 0.2207, 0.4358, 0.2195], ["O", "2i", 0.2924, 0.0622, 0.2753], ["O", "2i", 0.3099, 0.0189, 0.8047], ["O", "2i", 0.3752, 0.6338, 0.3697], ["O", "2i", 0.3802, 0.6229, 0.878], ["O", "2i", 0.4496, 0.2231, 0.4359], ["O", "2i", 0.4619, 0.1936, 0.9779]], "relaxed_in": "r²SCAN", "starting_structure": "an ordered model of a disordered alloy, made by putting other elements into a structure from the Materials Project or the Crystallography Open Database and relaxing it with the learned potential PET-OMat"}, "values": {"stable_charges": null, "transition_levels": null}, "ground_state": {"method": "r²SCAN", "program": "our DFT code", "energy_above_hull_meV_per_atom": 2, "magnetic_order": "none"}, "notes_on_the_results": {"notes": ["Charges from +2 to −2 were calculated, in a supercell of 120 atoms whose images lie 9.7 Å apart. There, at one mean-value k-point, away from Γ, VASP relaxed 16 defect structures with PBEsol, and then, with r²SCAN, the best at each charge that the defect held. A relaxation stops, often at its first step in the second functional, once it is predicted to gain under 4 meV more in the first or 8 meV in the second, and that gain is counted. One that runs out of steps may have up to 50 meV left. The size correction (after Kumagai and Oba) uses a static permittivity of 9.6 to 12.1 by axis. Of three sites it is on the one that is lowest at a charge of 0, by 0.00 and 0.01 eV in PBEsol. Its other charges were started only there, and on another site its levels may differ. Of the seven sites that Ga has, only three were calculated.", "VASP then ran HSE06 on two of the defect's structures and on the perfect cell, with the atoms held. Those are the states that were stable in r²SCAN or might become so, and the hybrid hasn't tested any other charge. The valence-band top is the perfect cell's highest level, moved by r²SCAN's step from its k-point to the true top, and the gap of 4.4 eV is HSE06's by our DFT code.", "Its levels in HSE06 aren't settled, since the study in r²SCAN, with self-interaction taken out, traps a hole on it, and the hybrid binds it less than that study does, and by under 0.6 eV if at all, on a structure from that study.", "Counting from the valence-band top, the study from r²SCAN's energies, in the same gap, has (+1/0) at 0.63 eV. That study's energy at a charge of +1 isn't plain r²SCAN's, whose self-interaction tends to spread a carrier. The trapped hole's energy is taken from its orbital, as calculated in the same structure without that carrier. Not all of that study's levels are settled.", "These further numbers aren't settled. By HSE06's own states, at +1 and 0, (+1/0) lies 0.12 eV above the valence-band top."]}, "run_times": {"this_property": ["Our DFT code, r²SCAN single point (40 atoms, 3×3×3 k-mesh): 16 s on 4 vCPUs (AMD EPYC 9R45).", "Our DFT code, HSE06 single point with band energies (40 atoms, 18 k-points, bands at 1 k-point): 4.1 min on 16 vCPUs (AMD EPYC).", "Our DFT code, r²SCAN single point with band energies (40 atoms, 48 k-points, bands at 4 k-points): 19 s on 16 vCPUs (AMD EPYC).", "Our DFT code, r²SCAN DFPT Γ-point phonons, permittivity and Born charges with their ground state (40 atoms, 3×3×3 k-mesh, further k-points of its own for the field's response): 4.3 min on 16 vCPUs (AMD EPYC).", "pydefect, finite-size charge corrections, 19 runs: 2 to 7 s each on 4 vCPUs, summing to 53 s.", "Its runs, timed or not, include those on the perfect crystal, and the semilocal search for the defect's structures."]}}